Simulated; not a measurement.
{"formula": "LiSn(NH2)3", "space_group": "P2_1/c", "property": "effective masses", "method": {"name": "r²SCAN+rVV10 without spin–orbit coupling or phonons, as the bare bands' conductivity masses, averaged over each edge's carriers at 300 K", "program": "The DFT code and BoltzTraP2 26.3.1", "known_error": "We have no test on bands as narrow as its holes', whose masses depend strongly on the functional, and whose real carriers often hop as small polarons, while in our tests the electrons' masses of 12 semiconductors were 8% off HSE06's."}, "notes": ["The layers lie in the bc plane.", "A carrier's mass is the harmonic mean over directions.", "The distance to the next band is the least at one k-point, among the states within 0.1 eV of the edge.", "Coordinates of k are in the reciprocal axes of the conventional cell.", "The remaining notes are on the crystal's structure and ground state.", "The gap in r²SCAN+rVV10 is typically 20 to 30% too narrow, by our tests."], "caution": "Some of these results are doubtful; see the notes after them.", "structure": {"cell": {"a": 7.978, "b": 7.034, "c": 11.637, "beta": 134.88}, "sites": [["Li", "4e", 0.122, 0.012, 0.4703], ["Sn", "4e", 0.2041, 0.6451, 0.7275], ["N", "4e", 0.1617, 0.2226, 0.9267], ["N", "4e", 0.2511, 0.6978, 0.9307], ["N", "4e", 0.2537, 0.5589, 0.1974], ["H", "4e", 0.1969, 0.6679, 0.4245], ["H", "4e", 0.2078, 0.2171, 0.8647], ["H", "4e", 0.2753, 0.1362, 0.0245], ["H", "4e", 0.2891, 0.0191, 0.7863], ["H", "4e", 0.4072, 0.5486, 0.2256], ["H", "4e", 0.4267, 0.6944, 1.0355]], "relaxed_in": "r²SCAN+rVV10", "starting_structure": "a calculated one from the Materials Project"}, "values": {"electron_mass_mₑ": 0.87, "electron_masses_by_direction_mₑ": {"at 19° from the normal to the ab plane": 0.44, "along b": 1.3, "at 19° from a": 2.3}, "electron_mass_within_layers_mₑ": 0.75, "electron_density_of_states_mass_mₑ": 1.3, "effective_density_of_conduction_states_at_300_K_per_cm3": 3.7e+19, "conduction_bottom_at": "Γ", "distance_to_the_next_conduction_band_eV": 0.47, "hole_mass_mₑ": 3.1, "hole_masses_by_direction_mₑ": {"at 2° from the normal to the bc plane": 2.0, "at 2° from c": 2.8, "along b": 8.2}, "hole_mass_within_layers_mₑ": 4.2, "hole_density_of_states_mass_mₑ": 7.8, "effective_density_of_valence_states_at_300_K_per_cm3": 5.4e+20, "valence_top_at": "near k = (0.06, 0.33, −0.16)", "distance_to_the_next_valence_band_eV": 0.0}, "ground_state": {"method": "r²SCAN+rVV10", "program": "dft", "energy_above_hull_meV_per_atom": 0, "magnetic_order": "none"}, "notes_on_the_results": {"notes": ["HSE06 puts the valence top at zone-boundary point k = (0, 0.5, 0), so the holes' masses may differ from these."]}, "run_times": {"this_property": ["r²SCAN+rVV10 single point with band energies, 7 runs (44 atoms, 24 k-points): from 8 s (bands at 2 k-points) to 32 s (bands at 320 k-points) on 16 vCPUs (AMD EPYC), summing to 2.7 min.", "BoltzTraP2, band interpolation and Boltzmann transport (44 atoms, 6 bands, 774 irreducible k-points): 19 s on 4 vCPUs (Intel Xeon).", "Together these used 44 vCPU-minutes."]}}